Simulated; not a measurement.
{"material": "GaN with Ca on 8.33% of the cation sites and Hf on 8.33% of the cation sites, as a (0001) film at 0% biaxial strain", "wanted": "its permittivity, stiffness and piezoelectric constants", "series": ["GaN with 4 X on cation sites and 4 Hf on cation sites, in a cell of 48 formula units, as a film at 0% strain: the element X changes", "GaN with 4 Ca on cation sites and 4 X on cation sites, in a cell of 48 formula units, as a film at 0% strain: the element X changes", "GaN with n Ca on cation sites and n Hf on cation sites, in a cell of 48 formula units, as a film at 0% strain: the number n changes", "GaN with 4 Ca on cation sites and 4 Hf on cation sites, in a cell of 48 formula units, as a film: the strain changes"], "method": "Plane-wave PAW DFT in our DFT code, at 0 K, in a neutral periodic cell of 48 formula units, Ga40Ca4Hf4N48, with a smooth cutoff centred at 570 eV (510 in HSE06). Structures were searched with the learned potential PET-MAD, and relaxed on the forces of r²SCAN+rVV10. The cations are in one fixed quasi-random arrangement. The film is a bulk cell with no surfaces, whose plane is held at this strain from the same composition's stress-free wurtzite phase (positive is tensile). Its height is free. Values in r²SCAN, PBEsol and LDA are each relaxed again in that functional, on its own lattice. Gaps are between the last filled and the first empty level on four k-points that include Γ, after a search for lower electronic states, and HSE06's are on the r²SCAN+rVV10 structures. Optical permittivities and Born charges are by perturbation theory, on k-points that our DFT code refines. The ions' harmonic response, the stiffness and the Berry phases are by finite differences on a shifted 2×2×2 k-mesh.", "definitions": "Permittivities are relative and at fixed strain, stiffnesses are at fixed field, and piezoelectric constants are the proper ones. All are those of one domain, with no part from moving walls, hopping defects or a change of phase. Axis 3 is c, from a cation to the anion that it bonds along c, and the tensors are averaged about it. d33f = e33/C33 and e31f = e31 − e33·C13/C33 are a clamped film's, kt² = e33²/(e33² + ε₀·ε33·C33), and the sound speed is the longitudinal one at open circuit. Stiffnesses are the slopes of the stress in the strained state, and C13 is that of σ3. The effective polar frequency is that at which one vibration with all the Born charges' strength would give the ions' part of the permittivity. The shifts are means along axis 3, for a field or a strain along it, and linearity is tested only there. Coordinations are Hoppe's effective ones.", "known_errors": ["Mean errors of r²SCAN+rVV10 against measurements at room temperature, with marks that were set beforehand: undoped wurtzites' stiffness, 5% on 15 values (mark 10%); undoped wurtzites' piezoelectric constants, 17% on 6 values (mark 20%); undoped wurtzites' static permittivity, 8% on 5 values (mark 15%); d33 in wurtzite alloys other than AlScN, 57% on 4 values (mark 30%), which misses; their gain in d33, 37% on 6 changes with doping (mark 50%); wurtzites' optical permittivity, 12% on 11 values (mark 10%) and 37% on 5 changes with doping (mark 50%), which misses.", "For GaN alone, the sizes were off by these amounts: static permittivity +0 to +1% (2 values); stiffness −2 to +5% (5 values); optical permittivity +1% (1 value).", "Most alloys' measured values are films' or resonators', and laboratories differ by up to about half, so that error may not all be the method's. Strained films, GaN's piezoelectric constants and hosts other than AlN, GaN and ZnO weren't checked against measurements.", "Against denser k-meshes, in three alloys, the semilocal permittivities, stiffnesses and e33 moved by 0.2% at most, and the shears' e by under 2%.", "In 8 polar cells VASP, along our DFT code's patterns of shifts, differed on average by 12.6% in the ions' part of ε33, 1.2% in e33 and 0.3% in C33.", "In 12 nitride alloys, the standard deviation between two or three quasi-random arrangements was 0 to 8% in e33, 1 to 12% in d33f and 0 to 5% in ε33."], "phases": {"wurtzite": {"static_permittivity_33": {"r²SCAN+rVV10": 12.24, "r²SCAN": 12.35, "PBEsol": 13.05, "LDA": 12.56}, "static_permittivity_11": {"r²SCAN+rVV10": 10.3, "r²SCAN": 10.37, "PBEsol": 10.93, "LDA": 10.55}, "optical_permittivity_33": {"r²SCAN+rVV10": 5.82, "r²SCAN": 5.8, "PBEsol": 6.37, "LDA": 6.2}, "optical_permittivity_11": {"r²SCAN+rVV10": 5.64, "r²SCAN": 5.63, "PBEsol": 6.15, "LDA": 6.0}, "e33_C_per_m2": {"r²SCAN+rVV10": 1.13, "r²SCAN": 1.06, "PBEsol": 1.1, "LDA": 1.17}, "e31_C_per_m2": {"r²SCAN+rVV10": -0.47, "r²SCAN": -0.43, "PBEsol": -0.46, "LDA": -0.5}, "e15_C_per_m2": {"r²SCAN+rVV10": -0.32, "r²SCAN": -0.29, "PBEsol": -0.31, "LDA": -0.34}, "d33f_pm_per_V": {"r²SCAN+rVV10": 3.76, "r²SCAN": 3.56, "PBEsol": 3.9, "LDA": 3.9}, "e31f_C_per_m2": {"r²SCAN+rVV10": -0.88, "r²SCAN": -0.81, "PBEsol": -0.86, "LDA": -0.94}, "thickness_coupling_kt2_percent": {"r²SCAN+rVV10": 3.8, "r²SCAN": 3.3, "PBEsol": 3.6, "LDA": 4.0}, "C33_GPa": {"r²SCAN+rVV10": 299, "r²SCAN": 297, "PBEsol": 283, "LDA": 301}, "C11_GPa": {"r²SCAN+rVV10": 299, "r²SCAN": 297, "PBEsol": 283, "LDA": 301}, "C12_GPa": {"r²SCAN+rVV10": 134, "r²SCAN": 130, "PBEsol": 127, "LDA": 137}, "C13_GPa": {"r²SCAN+rVV10": 110, "r²SCAN": 106, "PBEsol": 104, "LDA": 113}, "C44_GPa": {"r²SCAN+rVV10": 80, "r²SCAN": 81, "PBEsol": 75, "LDA": 79}, "sound_speed_along_c_km_per_s": {"r²SCAN+rVV10": 7.07, "r²SCAN": 7.05, "PBEsol": 6.87, "LDA": 7.01}, "gap_eV": {"r²SCAN+rVV10": 2.06, "r²SCAN": 2.06, "PBEsol": 1.61, "LDA": 1.81, "HSE06": 2.94}, "lattice_constants_A": {"r²SCAN+rVV10": [3.262, 5.223], "r²SCAN": [3.27, 5.236], "PBEsol": [3.266, 5.23], "LDA": [3.235, 5.183]}, "what_explains_them_in_r²SCAN+rVV10": {"c_over_a": 1.601, "mean_u": 0.3818, "least_and_most_buckling_of_a_column_A": [0.33, 0.71], "volume_per_cation_site_A3": 24.07, "density_g_per_cm3": 6.231, "by_element": {"Ga": {"coordination": 3.9, "bond_A": 1.953, "bader_charge_e": 1.65, "born_charge_11_33_e": [2.67, 2.79], "shift_against_N_pm_per_MV_per_cm": 0.27, "shift_against_N_pm_per_percent_of_strain": 0.77}, "Ca": {"coordination": 4.0, "bond_A": 2.264, "bader_charge_e": 1.46, "born_charge_11_33_e": [2.18, 2.38], "shift_against_N_pm_per_MV_per_cm": 0.36, "shift_against_N_pm_per_percent_of_strain": 2.81}, "Hf": {"coordination": 4.1, "bond_A": 2.057, "bader_charge_e": 2.35, "born_charge_11_33_e": [3.54, 4.16], "shift_against_N_pm_per_MV_per_cm": 0.39, "shift_against_N_pm_per_percent_of_strain": 1.86}, "N": {"coordination": 3.8, "bond_A": 1.968, "bader_charge_e": -1.69, "born_charge_11_33_e": [-2.7, -2.87]}}, "mean_stress_in_the_plane_GPa": 0.0, "effective_polar_frequency_11_33_per_cm": [525, 475], "ions'_part_of_the_permittivity_33": {"linear": 6.42, "between fields of ±1 MV/cm": 6.42}, "with_the_ions_clamped": {"e33_C_per_m2": -0.84, "C33_GPa": 405}, "ions'_part_of_e33_C_per_m2": {"linear": 1.96, "between strains of ±0.5%": 1.96}}}}, "changes": {"from": "GaN with Ca on 8.33% of the cation sites and Hf on 8.33% of the cation sites, stress-free", "the wurtzite phase's static permittivity along c": {"r²SCAN+rVV10": 0.0, "r²SCAN": 0.0, "PBEsol": 0.0, "LDA": 0.0, "methods_agree_on_the_sign": "too close to tell"}, "the wurtzite phase's e33, in C/m²": {"r²SCAN+rVV10": 0.0, "r²SCAN": 0.0, "PBEsol": 0.0, "LDA": 0.0, "methods_agree_on_the_sign": "too close to tell"}, "the wurtzite phase's d33 with its plane clamped, in pm/V": {"r²SCAN+rVV10": 0.0, "r²SCAN": 0.0, "PBEsol": 0.0, "LDA": 0.0, "methods_agree_on_the_sign": "too close to tell"}, "the wurtzite phase's thickness coupling kt², in %": {"r²SCAN+rVV10": 0.0, "r²SCAN": 0.0, "PBEsol": 0.0, "LDA": 0.0, "methods_agree_on_the_sign": "too close to tell"}, "the wurtzite phase's C33, in GPa": {"r²SCAN+rVV10": 0, "r²SCAN": 0, "PBEsol": 0, "LDA": 0, "methods_agree_on_the_sign": "too close to tell"}}, "r²SCAN+rVV10_structure_of_the_wurtzite_phase": {"cell_A": [[9.787, 0.0, 0.0], [0.0, 11.301, 0.0], [0.0, 0.0, 10.447]], "fractional_positions": {"Ga": "0.9997 0.9995 0.9993; 0.1646 0.2464 0.9964; 0.0009 0.1627 0.2503; 0.1604 0.4064 0.2514; 0.9978 0.9990 0.5021; 0.1618 0.2501 0.5020; 0.9977 0.1663 0.7491; 0.1640 0.4111 0.7480; 0.0061 0.5018 0.9952; 0.1569 0.7560 0.0032; 0.9999 0.6708 0.2564; 0.1593 0.9238 0.2522; 0.9955 0.5010 0.5078; 0.1577 0.7562 0.5024; 0.9993 0.6679 0.7481; 0.1606 0.9186 0.7530; 0.3301 0.9972 0.9991; 0.5002 0.2535 0.0021; 0.3311 0.1715 0.2460; 0.5034 0.4042 0.2535; 0.5026 0.2451 0.4978; 0.3321 0.1578 0.7523; 0.3291 0.4913 0.0131; 0.5009 0.7509 0.9996; 0.5053 0.9279 0.2559; 0.5068 0.7545 0.5040; 0.4968 0.9153 0.7492; 0.8328 0.2517 0.9930; 0.6680 0.1603 0.2542; 0.6717 0.9972 0.5057; 0.8345 0.2463 0.5034; 0.6665 0.1660 0.7448; 0.8375 0.4183 0.7528; 0.6642 0.5001 0.9951; 0.8414 0.7503 0.9952; 0.8356 0.9233 0.2555; 0.6762 0.5009 0.5084; 0.8375 0.7530 0.5060; 0.6743 0.6715 0.7486; 0.8405 0.9151 0.7495", "Ca": "0.3333 0.0085 0.4948; 0.5027 0.4051 0.7480; 0.3303 0.6686 0.7662; 0.6658 0.0035 0.9850", "Hf": "0.3276 0.6712 0.2266; 0.3292 0.4964 0.4831; 0.8383 0.4134 0.2455; 0.6713 0.6724 0.2493", "N": "0.9973 0.0032 0.1874; 0.1608 0.2477 0.1839; 0.9988 0.1653 0.4385; 0.1460 0.4132 0.4359; 0.9987 0.0048 0.6887; 0.1644 0.2456 0.6908; 0.9975 0.1664 0.9377; 0.1677 0.4138 0.9402; 0.0089 0.5060 0.1861; 0.1510 0.7600 0.1914; 0.9963 0.6627 0.4414; 0.1446 0.9102 0.4318; 0.0014 0.4991 0.6939; 0.1469 0.7607 0.6847; 0.0039 0.6636 0.9380; 0.1635 0.9176 0.9443; 0.3321 0.0021 0.1945; 0.5050 0.2443 0.1904; 0.3299 0.2011 0.4250; 0.5181 0.4149 0.4424; 0.3271 0.9943 0.7088; 0.4963 0.2187 0.6761; 0.3340 0.1672 0.9436; 0.4950 0.4215 0.9654; 0.3316 0.4863 0.2120; 0.5047 0.7629 0.1904; 0.3326 0.6768 0.4324; 0.5222 0.9088 0.4365; 0.3125 0.4904 0.6687; 0.5192 0.7556 0.6848; 0.3275 0.6618 0.9970; 0.4761 0.9020 0.9334; 0.6713 0.0004 0.2017; 0.8339 0.2425 0.1858; 0.6712 0.1646 0.4413; 0.8356 0.4141 0.4408; 0.6721 0.9977 0.6975; 0.8343 0.2531 0.6892; 0.6647 0.1968 0.9262; 0.8371 0.4214 0.9459; 0.6628 0.4984 0.1899; 0.8426 0.7558 0.1875; 0.6735 0.6645 0.4426; 0.8353 0.9155 0.4434; 0.6891 0.5108 0.6893; 0.8376 0.7513 0.6905; 0.6686 0.6675 0.9448; 0.8562 0.9051 0.9319"}}, "run_times": ["one phase's search with PET-MAD, and its r²SCAN+rVV10 relaxations in our DFT code, 2 runs (96 atoms): 164 to 290 s each on 8 vCPUs (AMD EPYC).", "one phase's r²SCAN+rVV10 relaxations in our DFT code as a clamped film, with starts and steps from PET-MAD (96 atoms): 164 s on 8 vCPUs (AMD EPYC).", "r²SCAN+rVV10 relaxations and responses to fields and strains, for 1 phase, in our DFT code (96 atoms): 4,111 s on 16 vCPUs (Intel Xeon 6975P-C).", "the phases relaxed again in r²SCAN, in our DFT code, with steps from PET-MAD (96 atoms): 161 s on 8 vCPUs (Intel Xeon).", "r²SCAN relaxations and responses to fields and strains, for 1 phase, in our DFT code (96 atoms): 2,710 s on 16 vCPUs (AMD EPYC).", "the phases relaxed again in PBEsol, in our DFT code, with steps from PET-MAD (96 atoms): 85 s on 8 vCPUs (Intel Xeon).", "PBEsol relaxations and responses to fields and strains, for 1 phase, in our DFT code (96 atoms): 2,419 s on 16 vCPUs (AMD EPYC).", "the phases relaxed again in LDA, in our DFT code, with steps from PET-MAD (96 atoms): 113 s on 8 vCPUs (Intel Xeon).", "LDA relaxations and responses to fields and strains, for 1 phase, in our DFT code (96 atoms): 1,851 s on 16 vCPUs (AMD EPYC).", "HSE06 single points in our DFT code, with a search for lower electronic states (96 atoms): 17 s on one H100."]}